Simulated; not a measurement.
{"formula": "Zr2MnAg", "space_group": "P4/mmm", "property": "orbital make-up of the electronic states", "method": {"name": "r²SCAN, with Löwdin's projections of the states", "program": "our DFT code", "known_error": "In our tests on 61 crystals, our DFT code and VASP agreed within 0.05 eV on a centre and 1 point on a share nine times in ten, but another choice of orbitals often changes a share by 10 to 60% of itself, and typically moves a centre by 0.1 eV, or by 0.3 for an early metal's d and 0.7 for a metal's p."}, "notes": ["Our DFT code projects the states on free atoms' orbitals, made orthogonal by Löwdin's method, and our own script averages over energy, so counts and shares are approximate.", "A shell's centre is the mean energy of the middle 80% of its filled states, over all its element's atoms, and its marks are the means around their 10% and 90% points. Its count includes its share of the bonds, so a formally empty shell has one too.", "Energies are from the Fermi level, and states are counted down to −12 eV, or −17 for Zr 4d. A shell may have gaps between its marks, so its centre is a mean and needn't be a level. Weight in a distant band can pull a mark far out, and the centre too.", "Densities of states are of both spins, and are converged to about 5%, except beside narrow peaks and in dips. Those at the Fermi level are averaged over about 0.1 eV, so beside a steep edge they take in its tail.", "The rest of the states lies in shells that aren't named, such as most elements' outer s, or in no orbital, as between the atoms. Most metals' empty p shells aren't projected on, so their neighbours' counts and shares take in part of that weight.", "The remaining notes are on the crystal's structure and ground state.", "r²SCAN can give a metal moments that are too large, or that the real one lacks, and can choose the wrong order."], "structure": {"cell": {"a": 3.084, "c": 8.142}, "sites": [["Zr", "2g", 0, 0, 0.2365], ["Mn", "1c", 0.5, 0.5, 0], ["Ag", "1d", 0.5, 0.5, 0.5]], "relaxed_in": "r²SCAN", "starting_structure": "a calculated one from the Alexandria database"}, "values": {"filled_shells": {"Zr 4d": {"electrons_per_atom": 3.2, "centre_eV": -1.72, "lower_mark_eV": -4.3, "upper_mark_eV": -0.4}, "Mn 3d": {"electrons_per_atom": 5.6, "centre_eV": -2.76, "lower_mark_eV": -3.6, "upper_mark_eV": -1.1}, "Ag 4d": {"electrons_per_atom": 9.7, "centre_eV": -5.26, "lower_mark_eV": -5.8, "upper_mark_eV": -4.2}}, "states_at_the_fermi_level_per_eV_per_atom": 0.65, "mean_states_per_eV_per_atom_in_ranges_from_the_fermi_level": {"−1.5 to 0 eV": 0.82, "−0.3 to 0 eV": 0.75, "0 to 0.3 eV": 0.68, "0 to 1.5 eV": 1.02}, "shares_at_the_fermi_level_percent": {"Zr 4d": 65, "Mn 3d": 10, "Ag 4d": 2, "the rest": 23}, "states_at_the_fermi_level_per_eV_per_atom_of_its_element": {"Zr 4d": 0.85, "Mn 3d": 0.27, "Ag 4d": 0.053}}, "ground_state": {"method": "r²SCAN", "program": "our DFT code", "energy_above_hull_meV_per_atom": 69, "magnetic_order": "ferrimagnetic"}, "notes_on_the_results": {"notes": ["Within 1.5 eV of the Fermi level the density of states, per eV and atom and averaged over about 0.1 eV, is highest (1.52) at +1.20 eV. Within 1.5 eV of the Fermi level it is lowest (0.65) at the Fermi level."]}, "run_times": {"this_property": ["Our DFT code, r²SCAN single point with density of states (4 atoms, 720 k-points, 3,528-point k-mesh for the density of states, spin-polarised): 62 s on 4 vCPUs (AMD EPYC)."]}}